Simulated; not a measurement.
{"material": "P6₃/mcm Ta₅N₆(10-10) on P4/nmm ZrS(001)", "family": "joints between two conductors", "design": {"substrate": "ZrS", "film": "Ta5N6", "fit": 1}, "method": "One abrupt interface between two stoichiometric slabs in vacuum, at 0 K, with the film strained to the substrate. Indices are on the axes of each space group's standard setting. Each crystal was relaxed beforehand in r²SCAN+rVV10 in VASP. The learned potential PET-MAD ranked its faces and endings, and with D3 chose the arrangement, and but for magnetic metals and some other magnets set the film's thinning and inner displacements and each slab's far face, which DFT holds as they are. r²SCAN+rVV10 in our DFT code (PAW, 480 eV, dipole correction) relaxed up to 6 Å on each side of the interface, and the same atoms of each slab alone, for up to three pairs of endings. The values are those of the pair with the highest work of separation less the cost of its two cuts, which is the potential's less what the bare slabs gain in DFT.", "check_against_measurements": {"summary": "The works were compared with published values for 30 pairs. The 6 pairs of solid elements, whose values rest on estimated surface energies, were 0.27 J/m² off (root mean square), but the 24 of a metal on a carbide, nitride or boride, mostly measured as liquid drops and then raised by 28% (the median by which the solid metals' calculated surface energies exceed their liquids' measured surface tensions), were 1.3 J/m² too high on average, and their differences hardly beat predicting none (1.15 against 1.26 J/m²). The work functions of 41 faces, nearly all of elements, were 0.31 eV off, and 0.11 eV too low on average. Works between other compounds, and the distance, are unchecked. About a fifth of the library was added after this comparison: most of its magnets, ordered alloys and semimetals, every crystal of over 24 atoms, and those with Pr, Nd or a noble gas.", "properties": {"work of separation": {"bar": "missed, with an error in a change of 1.18 J/m², against a bar of 0.45 and 1.44 for predicting no change", "least_change_taken_as_resolved": "1.45 J/m²"}, "contact potential": {"bar": "missed, with an error in a change of 0.41 eV, against a bar of 0.30 and 0.82 for predicting no change", "least_change_taken_as_resolved": "0.45 eV"}}}, "warnings": ["Nothing tests how far the two crystals would react in time, or whether this interface could be grown. Other faces, endings or oxygen contents can give very different values."], "substrate": {"formula": "ZrS", "space_group": "P4/nmm", "lattice_lengths_A": [3.592, 3.592, 5.526], "face": "(001)", "cells_in_the_ending": 1, "outer_planes_before_relaxing": "S, Zr at 0.6 Å, Zr at 2.7 Å", "on_the_relaxed_bare_face": "each element's outermost atom lies at a depth of 0.0 Å for S and 0.7 Å for Zr", "bare_work_function_eV": 3.36}, "film": {"formula": "Ta5N6", "space_group": "P6_3/mcm", "lattice_lengths_A": [5.175, 5.175, 10.404], "face": "(10-10)", "cells_in_the_ending": 1, "outer_planes_before_relaxing": "Ta₄N₄, Ta₄N₄ at 1.5 Å", "on_the_relaxed_bare_face": "each element's outermost atom lies at a depth of 0.0 Å for N and 0.1 Å for Ta", "note": "The lattice lengths are the unstrained crystal's, and the bare levels the strained film's.", "bare_work_function_eV": 3.97}, "fit": "1 cell of Ta₅N₆(10-10) on 4 of ZrS(001), with [1-210] along [110], in 51.6 Å² and 114 atoms; the film is strained by −1.8% and −2.4% in the plane and +1.7% along its normal", "values": {"work_of_separation_J_per_m2": 2.42, "shortest_distance_across_A": 2.41, "contact_potential_eV": 0.62}, "standard_errors": {}, "definitions": {"work_of_separation_J_per_m2": "The energy to part the interface into two relaxed slabs, with the film still strained.", "shortest_distance_across_A": "The shortest distance between an atom of the substrate and one of the film.", "contact_potential_eV": "The film's work function less the substrate's, on the bare faces that join."}, "search": ["the learned potential PET-MAD, with D3's dispersion, relaxed 30 placings of 3 pairs of endings, and has a work of separation of 2.24 J/m² for this one", "ZrS ends, before relaxing and in one cell of its face, in S, Zr at 0.6 Å, Zr at 2.7 Å", "Ta₅N₆ ends, before relaxing and in one cell of its face, in Ta₄N₄, Ta₄N₄ at 1.5 Å"], "other_endings": ["in the same DFT with Ta₅N₆ ending in Ta₂N₄, Ta₄N₄ at 1.5 Å, Ta₄N₄ at 3.0 Å, which ranks 0.09 J/m² behind: contact potential +0.66 eV and work of separation 2.31 J/m², with a bare work function of 4.02 eV for Ta₅N₆ and N–Zr nearest across (its joined cell's furthest atom, of Zr, moved 1.76 Å; less sure, for a rearranged joined cell)", "in the same DFT with Ta₅N₆ ending in TaN₂, Ta₄N₄ at 1.5 Å, Ta₄N₄ at 3.0 Å (the cut goes through a plane of Ta₂N₄, and leaves it partly filled, with TaN₂), which ranks 0.32 J/m² behind: contact potential +0.76 eV and work of separation 1.86 J/m², with a bare work function of 4.12 eV for Ta₅N₆ and N–Zr nearest across (its joined cell's furthest atom, of S, moved 1.22 Å; less sure, for a rearranged joined cell)"], "bonding": "shortest distance across 2.41 Å (N–Zr, the film's atom first); contacts within 1.17 times their covalent radii and 0.7 Å of both atoms' shortest: N–Zr 3.9 per nm² at 2.41 Å, Ta–S 11.6 per nm² at 2.56–2.71 Å, Ta–Zr 7.8 per nm² at 3.11–3.20 Å", "structure": {"cell_A": [[3.592, 3.592, 0.0], [-7.184, 7.184, 0.0], [0.0, 0.0, 43.2]], "symbols": "S Zr Zr S S Zr Zr S S Zr Zr S S Zr Zr S S Zr Zr S S Zr Zr S S Zr Zr S S Zr Zr S S Zr Zr S S Zr Zr S S Zr Zr S S Zr Zr S Ta Ta N N N N Ta Ta Ta Ta N N N N N N N N Ta Ta Ta Ta Ta Ta N N N N Ta Ta Ta Ta N N N N N N N N Ta Ta Ta Ta Ta Ta N N N N Ta Ta Ta Ta N N N N N N N N Ta Ta Ta Ta", "substrate_atoms": 48, "positions_from_the_learned_potential_A": [[-1.8, 3.58, 7.21], [-3.6, 5.38, 7.94], [-1.8, 3.58, 9.88], [-3.59, 5.38, 10.59], [-1.8, 3.59, 12.91], [-3.59, 5.39, 13.53], [-1.8, 3.59, 15.6], [-3.59, 5.39, 16.22], [-1.8, 3.63, 18.63], [-3.58, 5.37, 19.29], [-1.64, 3.72, 21.43], [-3.74, 5.27, 21.95], [-1.8, 7.17, 7.21], [-3.6, 8.97, 7.94], [-1.8, 7.17, 9.88], [-3.59, 8.97, 10.59], [-1.8, 7.18, 12.91], [-3.59, 8.98, 13.53], [-1.8, 7.18, 15.6], [-3.59, 8.98, 16.22], [-1.78, 7.17, 18.63], [-3.58, 9.01, 18.96], [-1.96, 7.08, 21.43], [-3.64, 9.02, 21.48], [-5.39, 7.17, 7.21], [-0.01, 1.79, 7.94], [-5.39, 7.17, 9.88], [0.0, 1.79, 10.59], [-5.39, 7.18, 12.91], [0.0, 1.8, 13.53], [-5.39, 7.18, 15.6], [0.0, 1.8, 16.22], [-5.34, 7.16, 18.48], [-0.0, 1.78, 18.95], [-5.38, 7.15, 21.16], [0.05, 1.78, 21.48], [1.79, 3.58, 7.21], [-0.01, 5.38, 7.94], [1.8, 3.58, 9.88], [0.0, 5.38, 10.59], [1.8, 3.59, 12.91], [0.0, 5.39, 13.53], [1.8, 3.59, 15.6], [0.0, 5.39, 16.22], [1.75, 3.63, 18.48], [-0.0, 5.43, 19.29], [1.79, 3.65, 21.16], [0.15, 5.53, 21.95], [0.5, 4.1, 35.95], [-4.09, 6.69, 35.95], [-2.15, 6.82, 35.99], [-1.44, 3.97, 35.99], [0.38, 2.16, 35.98], [-3.96, 8.64, 35.98], [-1.21, 2.39, 34.58], [-2.38, 8.41, 34.58], [1.8, 1.8, 34.71], [-1.8, 5.4, 34.71], [-3.86, 5.07, 34.58], [2.12, 3.87, 34.57], [-5.7, 6.92, 34.58], [0.27, 5.71, 34.58], [-1.54, 3.91, 33.05], [-3.9, 8.73, 33.04], [0.32, 2.06, 33.04], [-2.05, 6.88, 33.04], [0.0, 0.01, 33.04], [-3.59, 3.6, 33.04], [-4.16, 6.62, 32.96], [0.58, 4.17, 32.96], [-1.17, 2.43, 31.51], [-2.41, 8.37, 31.51], [-3.86, 5.04, 31.51], [0.27, 5.75, 31.51], [2.15, 3.87, 31.51], [-5.73, 6.92, 31.51], [0.59, 4.19, 30.04], [-4.18, 6.6, 30.04], [-7.18, 7.19, 30.0], [-3.59, 3.6, 30.0], [-2.06, 6.86, 29.97], [0.34, 2.07, 29.97], [-3.92, 8.72, 29.97], [-1.52, 3.94, 29.98], [0.27, 5.74, 28.5], [-5.71, 6.92, 28.5], [2.13, 3.87, 28.51], [-3.85, 5.06, 28.5], [1.8, 1.8, 28.49], [-1.79, 5.4, 28.43], [-2.37, 8.4, 28.44], [-1.22, 2.4, 28.44], [0.62, 4.23, 26.98], [-4.21, 6.56, 26.98], [-2.05, 6.83, 26.94], [-1.53, 3.96, 26.94], [0.32, 2.09, 27.02], [-3.9, 8.7, 27.02], [-1.24, 2.37, 25.47], [-2.35, 8.42, 25.48], [1.8, 1.8, 25.53], [-1.8, 5.4, 25.36], [-3.85, 5.08, 25.39], [2.13, 3.86, 25.41], [-5.72, 6.94, 25.41], [0.26, 5.7, 25.38], [-1.54, 3.9, 23.84], [-3.93, 8.78, 24.15], [0.35, 2.01, 24.15], [-2.04, 6.89, 23.84], [-7.18, 7.19, 23.87], [-3.59, 3.6, 23.92], [-4.1, 6.73, 23.96], [0.52, 4.06, 23.96]], "relaxed_positions_A": [[-1.8, 3.58, 7.21], [-3.6, 5.38, 7.94], [-1.8, 3.58, 9.88], [-3.59, 5.38, 10.59], [-1.8, 3.59, 12.91], [-3.59, 5.39, 13.53], [-1.8, 3.59, 15.6], [-3.59, 5.39, 16.22], [-1.8, 3.6, 18.57], [-3.57, 5.39, 19.22], [-1.6, 3.69, 21.42], [-3.7, 5.23, 21.88], [-1.8, 7.17, 7.21], [-3.6, 8.97, 7.94], [-1.8, 7.17, 9.88], [-3.59, 8.97, 10.59], [-1.8, 7.18, 12.91], [-3.59, 8.98, 13.53], [-1.8, 7.18, 15.6], [-3.59, 8.98, 16.22], [-1.79, 7.18, 18.57], [-3.6, 9.03, 19.0], [-1.99, 7.09, 21.42], [-3.62, 9.11, 21.54], [-5.39, 7.17, 7.21], [-0.01, 1.79, 7.94], [-5.39, 7.17, 9.88], [0.0, 1.79, 10.59], [-5.39, 7.18, 12.91], [0.0, 1.8, 13.53], [-5.39, 7.18, 15.6], [0.0, 1.8, 16.22], [-5.34, 7.16, 18.44], [0.01, 1.75, 19.0], [-5.28, 7.16, 21.1], [0.03, 1.67, 21.54], [1.79, 3.58, 7.21], [-0.01, 5.38, 7.94], [1.8, 3.58, 9.88], [0.0, 5.38, 10.59], [1.8, 3.59, 12.91], [0.0, 5.39, 13.53], [1.8, 3.59, 15.6], [0.0, 5.39, 16.22], [1.75, 3.61, 18.44], [-0.02, 5.39, 19.22], [1.69, 3.61, 21.1], [0.11, 5.55, 21.88], [0.5, 4.1, 35.94], [-4.09, 6.69, 35.94], [-2.15, 6.81, 35.98], [-1.44, 3.97, 35.98], [0.38, 2.15, 35.97], [-3.96, 8.63, 35.97], [-1.21, 2.38, 34.57], [-2.38, 8.4, 34.57], [1.8, 1.8, 34.7], [-1.8, 5.39, 34.7], [-3.86, 5.07, 34.57], [2.12, 3.86, 34.56], [-5.71, 6.92, 34.57], [0.27, 5.71, 34.57], [-1.54, 3.9, 33.04], [-3.9, 8.73, 33.03], [0.31, 2.05, 33.03], [-2.05, 6.87, 33.03], [0.0, 0.0, 33.03], [-3.6, 3.6, 33.03], [-4.16, 6.61, 32.95], [0.57, 4.17, 32.95], [-1.17, 2.42, 31.5], [-2.42, 8.36, 31.5], [-3.86, 5.04, 31.5], [0.27, 5.74, 31.5], [2.15, 3.86, 31.5], [-5.74, 6.92, 31.5], [0.59, 4.19, 30.03], [-4.18, 6.6, 30.03], [-7.18, 7.18, 29.99], [-3.59, 3.59, 29.99], [-2.06, 6.86, 29.96], [0.34, 2.06, 29.96], [-3.92, 8.72, 29.96], [-1.53, 3.93, 29.97], [0.25, 5.73, 28.5], [-5.72, 6.93, 28.5], [2.13, 3.86, 28.5], [-3.84, 5.06, 28.5], [1.8, 1.8, 28.43], [-1.79, 5.39, 28.37], [-2.38, 8.39, 28.44], [-1.21, 2.39, 28.44], [0.63, 4.23, 26.96], [-4.22, 6.55, 26.96], [-2.07, 6.84, 26.94], [-1.52, 3.95, 26.94], [0.35, 2.08, 26.99], [-3.93, 8.71, 26.99], [-1.24, 2.38, 25.5], [-2.35, 8.4, 25.5], [1.8, 1.8, 25.41], [-1.79, 5.39, 25.33], [-3.86, 5.06, 25.38], [2.11, 3.86, 25.39], [-5.7, 6.93, 25.39], [0.27, 5.72, 25.39], [-1.55, 3.9, 23.82], [-3.89, 8.77, 24.14], [0.3, 2.01, 24.14], [-2.04, 6.89, 23.82], [-7.18, 7.19, 23.67], [-3.59, 3.59, 23.84], [-4.12, 6.68, 23.94], [0.53, 4.1, 23.94]], "largest_force_eV_per_A": 0.062}, "run_times": ["structure search with the learned potential PET-MAD and D3 (114 atoms): 202 s on 16 vCPUs (AMD EPYC).", "r²SCAN+rVV10 relaxation of a slab in our DFT code, 7 runs (48 to 114 atoms): 83 to 787 s each on 16 vCPUs (AMD EPYC, Intel Xeon).", "r²SCAN+rVV10 single point of a slab in our DFT code, 7 runs (48 to 114 atoms): 39 to 260 s each on 16 vCPUs (AMD EPYC, Intel Xeon)."]}